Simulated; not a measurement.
{"material": "amorphous Be₀.₅Hf₀.₅O₀.₉₁N₀.₃₉ on Si", "family": "amorphous insulators on silicon, germanium and other cubic channels", "design": {"channel": "Si", "host": "Hf", "guest": "Be", "share": 0.5, "nitrogen": 0.3}, "what": "one cell of amorphous Be₀.₅Hf₀.₅O₀.₉₁N₀.₃₉", "formula": "Be26Hf26N20O48", "method": "Quenched from the melt with the learned potential PET-MAD, which also gave the vibrations, and relaxed with its cell in r²SCAN (our DFT code). The gap with vibrations is from one snapshot, so its difference from the gap at rest is noisy. A gap is at Γ. It passes over one filled level for every 20 anions, and up to as many empty ones that are spread over fewer than ten atoms. The optical permittivity is from r²SCAN in VASP.", "check_against_measurements": {"summary": "This method failed its check, against internal photoemission from one group on 12 channels and photoemission from seven groups on silicon. Between channels, a change in the insulator's conduction edge over the channel's valence edge was 0.68 eV off (root mean square), where 0.5 was allowed and predicting no change gives 0.70. A change of insulator was 0.69 eV off for electrons, against 0.64, and 0.87 for holes, against 0.92. Without silica, both were about twice as far off as predicting no change. Against internal photoemission, the conduction edges of insulators other than silica lay 0.5 eV too low on silicon, on average, and 0.5 eV too high on germanium. Barriers for holes were 0.7 eV too high on average, and Al₂O₃'s and HfO₂'s on silicon 0.9 to 2.3 eV too high. Nine of the alloy channels weren't compared, SiGe among them. The channel's gap, which the barrier for electrons subtracts, is unchecked, as are the density, the permittivity and the bonds.", "properties": {}}, "caveats": ["By our own rule, a cell is partly crystallised if its cations' strongest Bragg peak is over half a perfect crystal's. Glassy ones have 0.15 to 0.4 of it, and some lie between.", "The hybrid's gaps of these glasses can miss those of real films by about 2 eV either way. Silica's is 9.9 eV against a measured 8.9 (Afanas'ev and Stesmans, 2000)."], "quench_ps": 14.4, "partly_crystallised": false, "density_g_cm3": 7.544, "optical_permittivity_zz": 4.556, "gap_ev": {"r2scan": 3.568, "hse06": 4.431, "dielectric_dependent_pbe0": 4.933, "dielectric_dependent_pbe0_with_vibrations": 4.831}, "cations": {"Be": {"anions_around": 3.423, "median_bond_angstrom": 1.61}, "Hf": {"anions_around": 6.154, "median_bond_angstrom": 2.132}}, "largest_force_left_ev_angstrom": 0.026, "structure_from_learned_potential": {"lattice_angstrom": [[10.922, 0.0, 0.0], [0.0, 10.922, 0.0], [0.0, 0.0, 10.922]], "sites_fractional": [["O", 0.0335, 0.1443, 0.5765], ["N", 0.2379, 0.9541, 0.1008], ["Hf", 0.6455, 0.4743, 0.6455], ["N", 0.3997, 0.2579, 0.3541], ["O", 0.3982, 0.7585, 0.1936], ["Be", 0.1231, 0.2554, 0.5952], ["Be", 0.3007, 0.8595, 0.2038], ["O", 0.8642, 0.3269, 0.1279], ["O", 0.845, 0.6868, 0.2733], ["Hf", 0.7193, 0.18, 0.5791], ["O", 0.1694, 0.1803, 0.9947], ["O", 0.8434, 0.4456, 0.3398], ["Be", 0.8885, 0.6863, 0.0302], ["O", 0.1369, 0.5155, 0.3405], ["Be", 0.7392, 0.5638, 0.866], ["O", 0.0717, 0.7763, 0.3422], ["Be", 0.8534, 0.6114, 0.6246], ["O", 0.2697, 0.9066, 0.3322], ["O", 0.0541, 0.0154, 0.3782], ["Be", 0.1842, 0.3499, 0.756], ["Be", 0.6525, 0.5664, 0.0749], ["Hf", 0.9827, 0.2143, 0.9946], ["Be", 0.2644, 0.2697, 0.057], ["Be", 0.7168, 0.8002, 0.9122], ["Be", 0.9452, 0.7123, 0.816], ["N", 0.528, 0.1483, 0.6072], ["N", 0.7434, 0.9225, 0.2297], ["N", 0.0982, 0.9204, 0.6041], ["Be", 0.8933, 0.3355, 0.2678], ["O", 0.7899, 0.0215, 0.6672], ["Hf", 0.8626, 0.9647, 0.0959], ["O", 0.6002, 0.5617, 0.8013], ["O", 0.2984, 0.837, 0.8917], ["Hf", 0.5733, 0.825, 0.1637], ["O", 0.5803, 0.4572, 0.4533], ["Be", 0.1331, 0.9005, 0.3458], ["Hf", 0.1957, 0.81, 0.7268], ["N", 0.1655, 0.6653, 0.1112], ["N", 0.1844, 0.6734, 0.5981], ["O", 0.9751, 0.2448, 0.3324], ["Be", 0.8682, 0.4463, 0.0325], ["Be", 0.3545, 0.6966, 0.6038], ["Hf", 0.3714, 0.0275, 0.9737], ["Hf", 0.1146, 0.511, 0.9779], ["O", 0.1678, 0.3116, 0.4702], ["Hf", 0.3365, 0.5879, 0.1468], ["O", 0.8289, 0.695, 0.9009], ["O", 0.6465, 0.208, 0.3888], ["O", 0.4756, 0.3796, 0.6836], ["O", 0.5716, 0.1243, 0.9452], ["Hf", 0.4123, 0.4886, 0.8379], ["O", 0.9547, 0.1681, 0.8172], ["Hf", 0.5322, 0.2225, 0.7861], ["Be", 0.697, 0.0636, 0.9479], ["Hf", 0.028, 0.6307, 0.2457], ["O", 0.3312, 0.4544, 0.5146], ["N", 0.9594, 0.5682, 0.5176], ["O", 0.6291, 0.5116, 0.2103], ["O", 0.23, 0.4439, 0.845], ["N", 0.975, 0.3923, 0.9254], ["Hf", 0.7141, 0.5856, 0.3621], ["Be", 0.9309, 0.2103, 0.4672], ["O", 0.277, 0.0928, 0.4904], ["Hf", 0.011, 0.7588, 0.5273], ["O", 0.0639, 0.9207, 0.8536], ["O", 0.832, 0.0943, 0.4423], ["O", 0.9568, 0.8057, 0.0756], ["N", 0.9049, 0.7615, 0.6854], ["O", 0.6117, 0.2717, 0.1346], ["O", 0.382, 0.6514, 0.7459], ["Hf", 0.2413, 0.3583, 0.3012], ["O", 0.4385, 0.6692, 0.4903], ["N", 0.5863, 0.902, 0.5037], ["N", 0.635, 0.7176, 0.0267], ["Be", 0.9179, 0.985, 0.4276], ["Be", 0.4286, 0.5327, 0.4428], ["O", 0.5031, 0.0018, 0.2646], ["O", 0.7599, 0.936, 0.942], ["Be", 0.1348, 0.0442, 0.5177], ["O", 0.3489, 0.8509, 0.6341], ["O", 0.0715, 0.3825, 0.6733], ["N", 0.4211, 0.5885, 0.9893], ["O", 0.4685, 0.3311, 0.9244], ["Hf", 0.3677, 0.264, 0.5476], ["Be", 0.5123, 0.2381, 0.0335], ["Be", 0.531, 0.7669, 0.4467], ["O", 0.1914, 0.1714, 0.2417], ["Hf", 0.5562, 0.3463, 0.2973], ["Be", 0.8128, 0.8174, 0.3198], ["Be", 0.0445, 0.1317, 0.2768], ["Be", 0.1525, 0.0824, 0.1124], ["N", 0.7127, 0.635, 0.5567], ["O", 0.0797, 0.6798, 0.8685], ["N", 0.6026, 0.8388, 0.7671], ["Hf", 0.9697, 0.0061, 0.7152], ["Be", 0.7438, 0.2546, 0.0939], ["O", 0.9461, 0.5648, 0.0838], ["N", 0.0026, 0.0778, 0.1356], ["Hf", 0.4817, 0.7476, 0.8897], ["N", 0.8537, 0.3191, 0.5535], ["N", 0.8537, 0.8568, 0.4551], ["O", 0.6054, 0.7336, 0.3274], ["Hf", 0.1411, 0.5048, 0.5343], ["O", 0.4917, 0.9037, 0.0128], ["Be", 0.8927, 0.4391, 0.4744], ["Hf", 0.8935, 0.342, 0.7465], ["O", 0.4002, 0.0643, 0.7975], ["O", 0.2449, 0.2467, 0.6865], ["Hf", 0.4895, 0.9579, 0.6619], ["Hf", 0.6551, 0.0179, 0.3682], ["O", 0.3967, 0.4868, 0.2937], ["O", 0.7386, 0.4895, 0.9889], ["Hf", 0.3388, 0.0806, 0.3155], ["Hf", 0.7347, 0.8216, 0.6119], ["Hf", 0.138, 0.8238, 0.0037], ["O", 0.3831, 0.183, 0.0822], ["O", 0.7936, 0.1421, 0.0192], ["O", 0.8191, 0.5154, 0.7388], ["N", 0.222, 0.4079, 0.1109], ["N", 0.7053, 0.2869, 0.742]]}, "structure_after_r2scan": {"lattice_angstrom": [[10.857, 0.079, -0.06], [0.079, 10.867, 0.211], [-0.06, 0.211, 11.056]], "sites_fractional": [["O", 0.0426, 0.1422, 0.5809], ["N", 0.2356, 0.9497, 0.0945], ["Hf", 0.6388, 0.4808, 0.6492], ["N", 0.3984, 0.2583, 0.3576], ["O", 0.3988, 0.7573, 0.1918], ["Be", 0.1284, 0.2539, 0.6019], ["Be", 0.3007, 0.8602, 0.2015], ["O", 0.8646, 0.3249, 0.1307], ["O", 0.844, 0.6859, 0.2751], ["Hf", 0.7193, 0.1835, 0.5735], ["O", 0.1706, 0.1793, 0.998], ["O", 0.841, 0.442, 0.3401], ["Be", 0.888, 0.6848, 0.0272], ["O", 0.132, 0.5127, 0.3378], ["Be", 0.7367, 0.5656, 0.8656], ["O", 0.0679, 0.7793, 0.3383], ["Be", 0.8502, 0.6119, 0.6237], ["O", 0.2704, 0.9063, 0.327], ["O", 0.0591, 0.0155, 0.3849], ["Be", 0.1862, 0.3485, 0.7596], ["Be", 0.6522, 0.5686, 0.0754], ["Hf", 0.9828, 0.2149, 0.9948], ["Be", 0.2658, 0.2667, 0.0614], ["Be", 0.7165, 0.8032, 0.9155], ["Be", 0.9428, 0.7116, 0.8131], ["N", 0.527, 0.1549, 0.6094], ["N", 0.7461, 0.9226, 0.2211], ["N", 0.0932, 0.9142, 0.6072], ["Be", 0.8965, 0.3367, 0.2679], ["O", 0.7913, 0.0224, 0.6627], ["Hf", 0.8666, 0.9636, 0.093], ["O", 0.5967, 0.5668, 0.8024], ["O", 0.2942, 0.8359, 0.887], ["Hf", 0.5743, 0.8288, 0.1616], ["O", 0.5835, 0.4516, 0.4545], ["Be", 0.1336, 0.9012, 0.343], ["Hf", 0.1953, 0.7962, 0.7249], ["N", 0.1659, 0.6612, 0.1079], ["N", 0.1809, 0.6702, 0.5905], ["O", 0.9891, 0.2495, 0.3329], ["Be", 0.8673, 0.446, 0.0338], ["Be", 0.3524, 0.6977, 0.5987], ["Hf", 0.3657, 0.0338, 0.9721], ["Hf", 0.1143, 0.5089, 0.9782], ["O", 0.1745, 0.3082, 0.4764], ["Hf", 0.3396, 0.588, 0.1468], ["O", 0.8278, 0.6968, 0.8985], ["O", 0.6454, 0.201, 0.3883], ["O", 0.4725, 0.386, 0.6871], ["O", 0.5726, 0.1256, 0.9463], ["Hf", 0.4105, 0.4906, 0.8412], ["O", 0.9553, 0.169, 0.8194], ["Hf", 0.5333, 0.2249, 0.7855], ["Be", 0.6991, 0.0665, 0.9488], ["Hf", 0.0276, 0.6355, 0.2408], ["O", 0.3303, 0.459, 0.5156], ["N", 0.9549, 0.5679, 0.5148], ["O", 0.6256, 0.5179, 0.2117], ["O", 0.2289, 0.441, 0.8481], ["N", 0.9728, 0.3936, 0.926], ["Hf", 0.7124, 0.5855, 0.3642], ["Be", 0.9406, 0.2118, 0.4685], ["O", 0.2864, 0.0834, 0.5012], ["Hf", 0.0063, 0.7582, 0.524], ["O", 0.0519, 0.9175, 0.856], ["O", 0.8405, 0.1017, 0.4422], ["O", 0.9571, 0.8, 0.0766], ["N", 0.9005, 0.7542, 0.6799], ["O", 0.6114, 0.2725, 0.1371], ["O", 0.372, 0.6548, 0.7457], ["Hf", 0.2343, 0.3521, 0.3001], ["O", 0.4389, 0.6693, 0.4894], ["N", 0.5804, 0.906, 0.5036], ["N", 0.6352, 0.7207, 0.0267], ["Be", 0.9216, 0.9892, 0.4281], ["Be", 0.4247, 0.5346, 0.4397], ["O", 0.5109, 0.9993, 0.2663], ["O", 0.7611, 0.9387, 0.9401], ["Be", 0.14, 0.0388, 0.5229], ["O", 0.3438, 0.8493, 0.6291], ["O", 0.0736, 0.38, 0.6738], ["N", 0.4183, 0.5902, 0.9884], ["O", 0.4727, 0.3321, 0.9237], ["Hf", 0.3685, 0.2698, 0.5498], ["Be", 0.515, 0.2368, 0.0334], ["Be", 0.5326, 0.7681, 0.448], ["O", 0.1994, 0.1616, 0.2445], ["Hf", 0.5559, 0.346, 0.2984], ["Be", 0.8133, 0.8166, 0.3156], ["Be", 0.0506, 0.1302, 0.2789], ["Be", 0.1541, 0.0781, 0.1161], ["N", 0.7074, 0.6385, 0.5548], ["O", 0.079, 0.6762, 0.8643], ["N", 0.5972, 0.8429, 0.764], ["Hf", 0.9704, 0.0095, 0.7156], ["Be", 0.7442, 0.2543, 0.0969], ["O", 0.9449, 0.562, 0.0844], ["N", 0.0039, 0.077, 0.1417], ["Hf", 0.4794, 0.7523, 0.8902], ["N", 0.8617, 0.316, 0.5536], ["N", 0.8425, 0.8661, 0.4481], ["O", 0.6075, 0.7409, 0.3299], ["Hf", 0.1389, 0.5024, 0.5311], ["O", 0.486, 0.9052, 0.0113], ["Be", 0.8931, 0.4376, 0.473], ["Hf", 0.8933, 0.3433, 0.7436], ["O", 0.4011, 0.0632, 0.7973], ["O", 0.2507, 0.2473, 0.6924], ["Hf", 0.4781, 0.9636, 0.6557], ["Hf", 0.6704, 0.0094, 0.3697], ["O", 0.3945, 0.4858, 0.2969], ["O", 0.7359, 0.491, 0.9901], ["Hf", 0.3509, 0.0759, 0.3299], ["Hf", 0.7275, 0.8218, 0.6153], ["Hf", 0.1401, 0.8226, 0.9993], ["O", 0.3864, 0.1821, 0.0805], ["O", 0.7941, 0.145, 0.0189], ["O", 0.815, 0.5163, 0.7392], ["N", 0.2235, 0.4036, 0.1125], ["N", 0.7044, 0.2904, 0.7343]]}, "run_times": ["r²SCAN and HSE06 on the channel's crystal in our DFT code (8 atoms): 26 s on 16 vCPUs (Intel Xeon).", "melt, quench and vibrations of the glass with PET-MAD, 6 runs (120 atoms): 2,384 to 2,789 s each on 4 vCPUs (AMD EPYC).", "r²SCAN relaxation of the glass in our DFT code, 6 runs (120 atoms): 161 to 2,088 s each on 16 vCPUs (AMD EPYC, Intel Xeon).", "levels of the glass in our DFT code, once with HSE06 and twice with dielectric-dependent PBE0, 6 runs (120 atoms): 482 to 999 s each on 16 vCPUs (AMD EPYC, Intel Xeon).", "melt and quench of the insulator on the channel with PET-MAD, 10 runs (240 atoms): 552 to 3,649 s each on 16 vCPUs (AMD EPYC, Intel Xeon).", "r²SCAN relaxation of the stack in our DFT code, 10 runs (240 atoms): 148 to 358 s each on 16 vCPUs (AMD EPYC, Intel Xeon)."]}